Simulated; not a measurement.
{"formula": "CrF5", "space_group": "Pbcm", "property": "Raman spectrum", "method": {"name": "harmonic modes at Γ, from force constants by displacements in r²SCAN+U+rVV10", "program": "The DFT code, with our own scripts for the modes and their symmetries", "known_error": "In our tests on 11 magnets with a gap, ten of them with a U, half of 62 measured Raman lines were met within 1.2%, and nine in ten within 3.8%."}, "notes": ["Only a few kinds of bond are examined in naming a mode's motion, so it may also stretch others.", "Scattering by magnons is left out.", "The remaining notes are on the crystal's structure and ground state.", "In our tests on five chlorides and bromides, the gap in r²SCAN with a U was up to 1.5 eV too narrow. We have tested no fluoride, whose gap may be several eV too narrow.", "r²SCAN+U+rVV10 can choose the wrong magnetic order, or give one to a crystal that really has none."], "caution": "Some of these results are doubtful; see the notes after them.", "structure": {"cell": {"a": 7.477, "b": 7.506, "c": 5.501}, "sites": [["Cr", "4d", 0.2409, 0.0885, 0.25], ["F", "4c", 0.1511, 0.25, 0], ["F", "4d", 0.0245, 0.0216, 0.25], ["F", "4d", 0.4194, 0.2278, 0.25], ["F", "8e", 0.3141, 0.5507, 0.5254]], "relaxed_in": "r²SCAN+U+rVV10 (U = 1 eV on Cr)", "starting_structure": "a calculated one from the Materials Project"}, "values": {"lines_allowed_by_symmetry": 36, "strongest_line_cm-1": null, "strongest_line_percent_of_area": null, "strongest_line_efficiency_1e-9_per_cm_per_sr": null, "total_efficiency_1e-9_per_cm_per_sr": null, "lines": [{"frequency_cm-1": 53, "symmetry": "B1g", "kinetic_energy_and_motion": "F 74%, Cr 26%"}, {"frequency_cm-1": 58, "symmetry": "B2g", "kinetic_energy_and_motion": "F 87%"}, {"frequency_cm-1": 67, "symmetry": "B2g", "kinetic_energy_and_motion": "F 72%, Cr 28%"}, {"frequency_cm-1": 68, "symmetry": "B1g", "kinetic_energy_and_motion": "F 72%, Cr 28%"}, {"frequency_cm-1": 78, "symmetry": "Ag", "kinetic_energy_and_motion": "F 64%, Cr 36%"}, {"frequency_cm-1": 88, "symmetry": "Ag", "kinetic_energy_and_motion": "F 91%"}, {"frequency_cm-1": 90, "symmetry": "B3g", "kinetic_energy_and_motion": "F 90%"}, {"frequency_cm-1": 133, "symmetry": "B3g", "kinetic_energy_and_motion": "F 98%"}, {"frequency_cm-1": 137, "symmetry": "B2g", "kinetic_energy_and_motion": "F 100%"}, {"frequency_cm-1": 179, "symmetry": "B1g", "kinetic_energy_and_motion": "F 94%"}, {"frequency_cm-1": 189, "symmetry": "B2g", "kinetic_energy_and_motion": "F 94%"}, {"frequency_cm-1": 192, "symmetry": "Ag", "kinetic_energy_and_motion": "F 78%, Cr 22%"}, {"frequency_cm-1": 202, "symmetry": "B3g", "kinetic_energy_and_motion": "F 96%"}, {"frequency_cm-1": 224, "symmetry": "B1g", "kinetic_energy_and_motion": "F 73%, Cr 27%"}, {"frequency_cm-1": 230, "symmetry": "B3g", "kinetic_energy_and_motion": "F 91%"}, {"frequency_cm-1": 247, "symmetry": "B2g", "kinetic_energy_and_motion": "F 88%"}, {"frequency_cm-1": 254, "symmetry": "Ag", "kinetic_energy_and_motion": "F 96%"}, {"frequency_cm-1": 293, "symmetry": "B1g", "kinetic_energy_and_motion": "F 89%"}, {"frequency_cm-1": 296, "symmetry": "Ag", "kinetic_energy_and_motion": "F 86%"}, {"frequency_cm-1": 298, "symmetry": "B2g", "kinetic_energy_and_motion": "F 85%, Cr 15%"}, {"frequency_cm-1": 307, "symmetry": "B1g", "kinetic_energy_and_motion": "F 92%"}, {"frequency_cm-1": 330, "symmetry": "B3g", "kinetic_energy_and_motion": "F 60%, Cr 40%"}, {"frequency_cm-1": 332, "symmetry": "B1g", "kinetic_energy_and_motion": "F 78%, Cr 22%"}, {"frequency_cm-1": 342, "symmetry": "Ag", "kinetic_energy_and_motion": "F 70%, Cr 30%"}, {"frequency_cm-1": 388, "symmetry": "B3g", "kinetic_energy_and_motion": "F 100%"}, {"frequency_cm-1": 402, "symmetry": "Ag", "kinetic_energy_and_motion": "F 92%"}, {"frequency_cm-1": 464, "symmetry": "B2g", "kinetic_energy_and_motion": "F 100%; stretches Cr–F"}, {"frequency_cm-1": 514, "symmetry": "B1g", "kinetic_energy_and_motion": "F 98%; stretches Cr–F"}, {"frequency_cm-1": 691, "symmetry": "Ag", "kinetic_energy_and_motion": "F 97%; stretches Cr–F"}, {"frequency_cm-1": 707, "symmetry": "B1g", "kinetic_energy_and_motion": "F 98%; stretches Cr–F"}, {"frequency_cm-1": 725, "symmetry": "B2g", "kinetic_energy_and_motion": "F 75%, Cr 25%; stretches Cr–F"}, {"frequency_cm-1": 750, "symmetry": "B1g", "kinetic_energy_and_motion": "F 73%, Cr 27%; stretches Cr–F"}, {"frequency_cm-1": 762, "symmetry": "B3g", "kinetic_energy_and_motion": "F 66%, Cr 34%; stretches Cr–F"}, {"frequency_cm-1": 773, "symmetry": "Ag", "kinetic_energy_and_motion": "F 68%, Cr 32%; stretches Cr–F"}, {"frequency_cm-1": 802, "symmetry": "B1g", "kinetic_energy_and_motion": "F 60%, Cr 40%; stretches Cr–F"}, {"frequency_cm-1": 837, "symmetry": "Ag", "kinetic_energy_and_motion": "F 58%, Cr 42%; stretches Cr–F"}], "optical_modes_by_where_symmetry_allows_them": {"Raman": "10Ag + 11B1g + 8B2g + 7B3g", "infrared": "7B1u + 10B2u + 9B3u", "neither Raman nor infrared": "7Au"}}, "ground_state": {"method": "r²SCAN+U+rVV10", "program": "dft", "energy_above_hull_meV_per_atom": 0, "magnetic_order": "antiferromagnetic"}, "notes_on_the_results": {"notes": ["Those differ slightly, which adds to the error of any difference between the runs, and can by itself fail a check.", "The lines' areas aren't calculated. The DFT code gives a magnet's only in a GGA, and in PBEsol without a U this one has no gap, or almost none.", "A separate calculation of its harmonic spectrum, by frozen waves, found no imaginary mode at its own wavevectors."]}, "run_times": {"this_property": ["r²SCAN+U+rVV10 finite-difference Γ-point phonons with their ground state (24 atoms, 72 k-points, spin-polarised): 63 min on 16 vCPUs (AMD EPYC).", "r²SCAN+U+rVV10 finite-difference Γ-point phonons with their ground state (24 atoms, 300 k-points, spin-polarised): 45 min on 16 vCPUs (AMD EPYC).", "PBEsol single point (24 atoms, 36 k-points, spin-polarised): 29 s on 4 vCPUs (AMD EPYC).", "Together these used 29 vCPU-hours."]}}